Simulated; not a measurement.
{"formula": "Au3Sb2F18", "space_group": "P2_1/c", "property": "refractive index and optical absorption", "method": {"name": "r²SCAN+rVV10 by independent particles, moved to HSE06's gap, without excitons, local fields, phonons or spin–orbit coupling", "program": "dft", "known_error": "We have no test on magnets, and in our tests on 54 other crystals with direct gaps over 1.2 eV, it missed the refractive index measured below the gap by 3% on average."}, "notes": ["Spin–orbit coupling, which is left out, narrows the band gap by an estimated 0.17 eV, and may move the onsets by as much.", "The onsets share the error of HSE06's gap. We have no test on such magnets, and in our tests on 44 magnetic insulators of 3d metals HSE06 missed the measured gap by 0.7 eV on average.", "Coordinates of k are in the reciprocal axes of the conventional cell.", "The remaining notes are on the crystal's structure and ground state.", "Without a U, the gap in r²SCAN+rVV10 of a compound with moments on an open d shell can be several times too narrow.", "With spin–orbit coupling a gap in r²SCAN+rVV10 is usually too narrow, so it needn't be nearer the real one than the gap without.", "r²SCAN+rVV10 can choose the wrong magnetic order, or give one to a crystal that really has none."], "caution": "Some of these results are doubtful; see the notes after them.", "values": {"refractive_index_at_long_wavelengths": 1.69, "electronic_permittivity": 2.86, "refractive_index_at_589_nm": 1.76, "refractive_index_at_589_nm_by_polarisation": {"nearly perpendicular to the bc plane": 1.61, "along b": 1.81, "at 8° from c": 1.85}, "birefringence_at_long_wavelengths": 0.183, "birefringence_at_589_nm": 0.242, "abbe_number": null, "onset_of_direct_absorption_at_1_per_μm_eV": 2.69, "onset_above_band_gap_eV": 0.0, "onset_of_direct_absorption_at_10_per_μm_eV": 2.7, "direct_absorption_at_589_nm_per_μm": 0, "efficiency_of_an_ideal_solar_cell_0.5_μm_thick_by_direct_absorption_percent": 4.7}, "structure": {"cell": {"a": 8.92, "b": 8.259, "c": 9.892, "beta": 118.49}, "sites": [["Au", "2a", 0, 0, 0], ["Au", "4e", 0.1706, 0.1696, 0.3672], ["Sb", "4e", 0.3638, 0.6247, 0.2259], ["F", "4e", 0.0948, 0.2107, 0.6836], ["F", "4e", 0.1393, 0.5241, 0.7435], ["F", "4e", 0.1674, 0.6296, 0.2518], ["F", "4e", 0.1972, 0.1324, 0.9859], ["F", "4e", 0.225, 0.03, 0.5497], ["F", "4e", 0.2588, 0.7151, 0.5737], ["F", "4e", 0.4356, 0.0609, 0.8481], ["F", "4e", 0.4588, 0.1026, 0.3233], ["F", "4e", 0.4819, 0.728, 0.8856]], "relaxed_in": "r²SCAN+rVV10", "starting_structure": "a measured one from the Crystallography Open Database"}, "ground_state": {"method": "r²SCAN+rVV10", "program": "dft", "energy_above_hull_meV_per_atom": 0, "magnetic_order": "antiferromagnetic"}, "notes_on_the_results": {"notes": ["Every transition is moved up by 1.50 eV, which makes the least direct gap 2.69 eV, as in HSE06. That is also its band gap.", "The transition across r²SCAN+rVV10's least direct gap, at the zone-boundary point k = (0, 0.5, 0.5), is forbidden or nearly so: its Kane energy 2|p|²/m is under 0.01 eV. No transition at that point up to 3.0 eV higher has a mean Kane energy of 1 eV. But absorption is strong just above that gap, so the transition across the least direct gap doesn't describe the edge.", "Some polarisation reaches 1 per μm at 2.69 eV, but from 2.83 to 3.22 eV none does, and only at 3.26 eV do they all. The first polarisation lies along c and the last at 41° from a, 77° apart. In between, the strongest absorption falls back to 0.00 per μm, at 2.97 eV.", "Up to 10 eV, the mean ε₂, smoothed, has peaks of 1.3 at 3.3 eV, 0.92 at 4.5 eV, 0.85 at 5.2 eV and 2.1 at 8.5 eV.", "The mean index rises by 0.1225 from 656 to 486 nm, for an Abbe number of 6.2, which doesn't count, since the crystal absorbs at or near those wavelengths.", "Sunlight (AM1.5G) offers 4.1 mA/cm² above the band gap of 2.69 eV, of which a film 500 nm thick on a mirror, with no reflection at its front, absorbs 2.1. With only the radiative loss of a perfect absorber with that gap, a film's efficiency would be 4.7%. That is as uncertain as the absorption near the edge.", "The shift exceeds the gap that it corrects, so the strength of the absorption near the edge is uncertain. Where that absorption is strong, the index is uncertain too, even at long wavelengths. In a magnet one shift for all transitions is crude, and those within an ion's own shell, which colour many such crystals, are missing. Local fields would lower the index and the absorption most for light polarised perpendicular to its layers. In our tests on four layered semiconductors, that index less the one within the layers was 0.2 to 0.6 too high, so a large birefringence may be half the real one, and a small one many times too small or of the wrong sign. If p, d or f levels of Au and Sb form a band edge, spin–orbit coupling mixes them, which can brighten a weak or forbidden transition, though not one that parity forbids, and can shrink the spread between polarisations.", "A weaker band lies below the main absorption, and the onset at 1 per μm may be either's.", "The remaining notes are on the crystal's structure and ground state.", "The ground state's band edges weren't searched for again with spin–orbit coupling, so its gap with that may be too wide."]}, "run_times": {"this_property": ["HSE06 single point with band energies (46 atoms, 20 k-points, bands at 6 k-points, spin-polarised): 1.9 min on 32 vCPUs (AMD EPYC).", "r²SCAN+rVV10 single point with independent-particle optics, 2 runs (46 atoms, 72 k-points, spin-polarised): 3.0 min (1 k-point for the optics, 59 empty bands) and 75 min (137 empty bands) on 16 vCPUs (AMD EPYC).", "Together these used 22 vCPU-hours."]}}